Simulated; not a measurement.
{"formula": "Ca2Rh3Cu", "space_group": "R-3m", "property": "orbital make-up of the electronic states", "method": {"name": "r²SCAN, with Löwdin's projections of the states", "program": "our DFT code", "known_error": "In our tests on 61 crystals, our DFT code and VASP agreed within 0.05 eV on a centre and 1 point on a share nine times in ten, but another choice of orbitals often changes a share by 10 to 60% of itself, and typically moves a centre by 0.1 eV, or by 0.3 for an early metal's d and 0.7 for a metal's p."}, "notes": ["Our DFT code projects the states on free atoms' orbitals, made orthogonal by Löwdin's method, and our own script averages over energy, so counts and shares are approximate.", "A shell's centre is the mean energy of the middle 80% of its filled states, over all its element's atoms, and its marks are the means around their 10% and 90% points. Its count includes its share of the bonds, so a formally empty shell has one too.", "Energies are from the Fermi level, and states are counted down to −12 eV. A shell may have gaps between its marks, so its centre is a mean and needn't be a level. Weight in a distant band can pull a mark far out, and the centre too.", "Densities of states are of both spins, and are converged to about 5%, except beside narrow peaks and in dips. Those at the Fermi level are averaged over about 0.1 eV, so beside a steep edge they take in its tail.", "The rest of the states lies in shells that aren't named, such as most elements' outer s, or in no orbital, as between the atoms. Most metals' empty p shells aren't projected on, so their neighbours' counts and shares take in part of that weight.", "The empty d shell of Ca is projected on for the shares, and not for the counts.", "The d shell of Ca is wide enough to take in part of the neighbours' states, so its weight at the Fermi level can be too high."], "caution": "The crystal's structure or ground state is in some doubt; see the notes after the results.", "structure": {"cell": {"a": 5.326, "c": 12.676}, "sites": [["Ca", "6c", 0, 0, 0.3762], ["Rh", "9d", 0.5, 0, 0.5], ["Cu", "3a", 0, 0, 0]], "relaxed_in": "r²SCAN", "starting_structure": "a calculated one from the Alexandria database"}, "values": {"filled_shells": {"Rh 4d": {"electrons_per_atom": 8.6, "centre_eV": -2.24, "lower_mark_eV": -4.0, "upper_mark_eV": -0.6}, "Cu 3d": {"electrons_per_atom": 9.7, "centre_eV": -3.01, "lower_mark_eV": -3.9, "upper_mark_eV": -1.7}}, "states_at_the_fermi_level_per_eV_per_atom": 0.65, "mean_states_per_eV_per_atom_in_ranges_from_the_fermi_level": {"−1.5 to 0 eV": 1.12, "−0.3 to 0 eV": 0.57, "0 to 0.3 eV": 0.65, "0 to 1.5 eV": 0.5}, "shares_at_the_fermi_level_percent": {"Rh 4d": 80, "Ca 3d": 6, "Cu 3d": 4, "the rest": 9}, "states_at_the_fermi_level_per_eV_per_atom_of_its_element": {"Ca 3d": 0.11, "Rh 4d": 1.05, "Cu 3d": 0.18}}, "ground_state": {"method": "r²SCAN", "program": "our DFT code", "energy_above_hull_meV_per_atom": 0, "magnetic_order": "antiferromagnetic", "kind_of_order_is_decided_in_this_method": false}, "notes_on_the_results": {"notes": ["Within 1.5 eV of the Fermi level the density of states, per eV and atom and averaged over about 0.1 eV, is highest (1.53) at −1.35 eV. Within 1.5 eV of the Fermi level it is lowest (0.33) at +1.20 eV.", "The remaining notes are on the crystal's structure and ground state.", "The magnetic order is undecided, since the lowest states are too close to rank with confidence. DFT often gives a metal weak moments that the real one lacks, so this one's may not be real.", "The ground state leaves out spin–orbit coupling, which is strong on Rh, and can change or remove the moments, and with them the order and any gap."]}, "run_times": {"this_property": ["Our DFT code, r²SCAN single point with density of states, 2 runs (12 atoms, 8×8×8 k-mesh, 15×15×15 k-mesh for the density of states, spin-polarised): 55 to 70 s each on 16 vCPUs (AMD EPYC).", "Of these, the runs added for the analysis of the shells (methods run: r²SCAN) used 15 vCPU-minutes.", "Of these, the runs added for the analysis of the Fermi level (methods run: r²SCAN) used 19 vCPU-minutes.", "A calculation may also rest on runs that weren't added for it."]}}